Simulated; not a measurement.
{"formula": "Sr7Sb3N2", "space_group": "I4/mmm", "property": "Mössbauer parameters", "of": {"nucleus": "121Sb"}, "method": {"name": "r²SCAN+rVV10", "program": "dft", "known_error": "In our tests its isomer shifts missed 16 measured ones by 0.5 mm/s on average, and its quadrupole couplings missed 83 measured ones of various elements, three of them Sb's, by 10% in the median."}, "notes": ["The parameters are for atoms at rest. Velocities are for the γ ray of 37.13 keV. The coupling is eQVzz, for the ground level's tabulated quadrupole moment Q of −543 mb (Stone, IAEA, INDC(NDS)-0833, 2021). A site's number counts its element's sites in the structure's order.", "The isomer shift is against InSb, from the density at the nucleus by a straight line that is fitted to the measured shifts of 16 sites. In our tests that line put InSb itself at +0.47 mm/s, and not at zero. How well it ranks similar crystals hasn't been tested.", "Spin–orbit coupling is left out, which can move the gradients at and beside Sb. In our tests it moved some heavy elements' by next to nothing, and Bi's in Bi₂Se₃ by over half."], "structure": {"cell": {"a": 5.096, "c": 27.284}, "sites": [["Sr", "2a", 0, 0, 0], ["Sr", "4e", 0, 0, 0.197], ["Sr", "8g", 0, 0.5, 0.0965], ["Sb", "2b", 0, 0, 0.5], ["Sb", "4e", 0, 0, 0.32], ["N", "4e", 0, 0, 0.0959]], "relaxed_in": "r²SCAN+rVV10", "starting_structure": "a calculated one from the Alexandria database"}, "values": {"sites": {"Sb1": {"isomer_shift_mm_per_s": 1.48, "quadrupole_coupling_mm_per_s": -0.56, "Vzz_1e21_V_per_m2": 1.27, "asymmetry": 0, "Vzz_axis": "along c"}, "Sb2": {"isomer_shift_mm_per_s": 1.36, "quadrupole_coupling_mm_per_s": 2.22, "Vzz_1e21_V_per_m2": -5.06, "asymmetry": 0, "Vzz_axis": "along c (towards a neighbouring Sr)"}}, "mean_isomer_shift_mm_per_s": 1.4}, "ground_state": {"method": "r²SCAN+rVV10", "program": "dft", "energy_above_hull_meV_per_atom": 27, "magnetic_order": "none"}, "notes_on_the_results": {"notes": ["By Löwdin's projections, Sb1's valence shell holds 1.46 s and 3.90 p electrons, of which the p orbital along the axis of Vzz holds 1.28 electrons, and the two across it 1.31 each on average; Sb2's valence shell holds 1.47 s and 3.97 p electrons, of which the p orbital along the axis of Vzz holds 1.35 electrons, and the two across it 1.31 each on average. These counts move charge from anions to cations, so they compare only between sites with like neighbours, and to about 0.03 electron. In our tests an imbalance of under 0.2 electron followed the gradient poorly. In a few test crystals an s electron was worth about −19 mm/s of shift, and a p electron +1."]}, "run_times": {"this_property": ["r²SCAN+rVV10 single point with electric field gradients, 2 runs (12 atoms): 12 s (675 k-points) and 12 s (256 k-points) on 16 vCPUs (AMD EPYC).", "r²SCAN+rVV10 single point (12 atoms, 256 k-points): 12 s on 16 vCPUs (AMD EPYC).", "Together these used 9.6 vCPU-minutes."]}}